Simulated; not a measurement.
{"molecule": "CuCl2", "what": "The cross section and rate for the ionisation of copper dichloride by electrons, with its polarisability, in the gas", "formula": "Cl2Cu", "about": "Each species is calculated as one molecule in vacuum, in its lowest form found. Molecules are chosen to fill series, and some have never been made.", "series": ["The ions of MCl2, in the gas", "The ions of CuClX, in the gas", "The ions of CuX2, in the gas", "The ions of CuH₂₋ₙClₙ, in the gas", "The ions of CuF₂₋ₙClₙ, in the gas", "The ions of CuCl₂₋ₙBrₙ, in the gas", "The ions of CuCl₂₋ₙ(NH2)ₙ, in the gas", "The ions of CuCl₂₋ₙ(OH)ₙ, in the gas"], "method": {"structure": "The lowest form found of the neutral, a doublet, from starts that the learned potential OrbMol-v2 proposed. It was relaxed in ωB97X-D3(BJ), in PySCF.", "cross_section": "The binary-encounter-Bethe (BEB) model of Kim and Rudd (Phys. Rev. A 50, 3954), a formula with no fitted constant, on the binding and kinetic energies of Hartree–Fock orbitals from PySCF 2.15.1. Those are in def2-TZVP. The level with the largest share (58%) of the orbital that ωB97X-D3(BJ)'s ion lacks is moved to ωB97M-V's vertical ionisation energy, as is any that lies above that, and the others keep Hartree–Fock's energies, which are often too deep. The rates depend strongly on those levels, so they're rougher than the peak. It's the total over all the ions that a collision gives, but leaves out excitation followed by autoionisation. Orbitals of like energies are listed together. Atoms beyond Ne have that basis uncontracted, and SBKJC core potentials, after Huo and Kim (Chem. Phys. Lett. 319, 576). Ionisation from those cores is left out.", "on_G₀W₀'s_levels": "The same sum, on ωB97X-D3(BJ)'s orbitals in that basis, with their binding energies from PySCF's G₀W₀ (density-fitted, by analytic continuation), and with no level moved. Each estimates a band of the photoelectron spectrum, without spin–orbit coupling, though beyond about 20 eV a real band often breaks up into satellites. Levels that DFT puts deeper than 40 eV only keep DFT's energies, and are marked so. A level's make-up is Löwdin's, in the free atoms' orbitals. Each spin has levels of its own, which only roughly stand for the ion's multiplets.", "dipole_and_polarisability": "ωB97M-V without its VV10 term, in PySCF, with all electrons in x2c-TZVPPall and diffuse functions. The polarisability is the electronic part alone, from the dipole in small static fields."}, "checks_against_measurements": ["On 1 measured peak cross section of a transition metal's compound, BEB on Hartree–Fock's levels is off by 0.30 Å² (2.0%), but that is too few to judge. BEB on G₀W₀'s levels is off by 9.7%.", "The rates, and the cross sections away from the peak, aren't checked.", "On 23 measured first photoelectron bands of transition metals' compounds (mostly closed shells), G₀W₀ is off by a mean of 0.25 eV (2.6%) and at most 0.7 eV, which passes the limit of 5% that was set beforehand. Their deeper levels aren't checked.", "On 16 measured polarisabilities (of hydrides, halides, three metallocenes and OsO4), ωB97M-V is off by a mean of 0.31 Å³ (3.6%), which passes the limit of 6% that was set beforehand, as do its trends. It had no case like this one, so this counts as unchecked."], "vertical_ionisation_energy_eV": {"ωB97M-V": 11.14, "PBE0-D3(BJ)": 11.01, "r²SCAN-D4": 10.62, "B2GP-PLYP-D3(BJ)": 10.41, "CCSD(T)": 11.08}, "Hartree–Fock_orbitals_[binding_eV,kinetic_eV,electrons]": [[12.4, 33.0, 2, "moved to the ionisation energy"], [12.5, 29.0, 1], [12.8, 22.0, 3], [12.8, 25.5, 1], [13.0, 22.1, 1], [13.7, 25.6, 2], [14.3, 39.8, 2], [20.3, 255.8, 1], [21.0, 265.7, 2], [22.1, 268.8, 2], [22.4, 259.5, 2], [23.0, 256.1, 1], [24.8, 277.1, 1], [29.1, 15.4, 2], [29.7, 25.7, 2], [98.2, 138.3, 3], [100.3, 138.7, 1], [102.8, 139.7, 2], [147.5, 72.6, 1], [150.7, 73.0, 1]], "BEB_cross_section_Å²": {"12 eV": 0.0857, "15 eV": 1.08, "20 eV": 3.21, "30 eV": 5.94, "50 eV": 8.26, "70 eV": 8.76, "100 eV": 8.56, "200 eV": 6.97, "500 eV": 4.29, "1000 eV": 2.69}, "its_peak": {"eV": 75, "Å²": 8.77}, "BEB_rate_coefficient_for_Maxwellian_electrons_m³_per_s": {"kT = 2 eV": {"value": 1.4e-16, "with_the_methods'_highest_and_lowest_ionisation_energies": [1.4e-16, 1.7e-16]}, "kT = 3 eV": {"value": 1.4e-15, "with_the_methods'_highest_and_lowest_ionisation_energies": [1.4e-15, 1.6e-15]}, "kT = 5 eV": {"value": 1.1e-14, "with_the_methods'_highest_and_lowest_ionisation_energies": [1.1e-14, 1.1e-14]}, "kT = 10 eV": {"value": 5.9e-14, "with_the_methods'_highest_and_lowest_ionisation_energies": [5.9e-14, 6.2e-14]}}, "on_G₀W₀'s_levels": {"G₀W₀_levels_[binding_eV,kinetic_eV,electrons,make-up]": [[11.4, 66.9, 1, "88% Cl 3p"], [11.5, 22.0, 1, "98% Cl 3p"], [11.6, 59.6, 1, "90% Cl 3p"], [11.9, 47.9, 1, "94% Cl 3p"], [12.3, 22.6, 2, "99% Cl 3p"], [12.4, 112.1, 1, "49% Cl 3p, 32% Cu 3d"], [12.5, 22.8, 1, "99% Cl 3p"], [12.6, 97.2, 2, "58% Cl 3p, 33% Cu 3d"], [13.1, 26.2, 2, "98% Cl 3p"], [13.9, 260.6, 2, "97% Cu 3d"], [14.4, 225.6, 1, "88% Cu 3d"], [14.5, 267.5, 2, "98% Cu 3d"], [14.9, 235.9, 1, "90% Cu 3d"], [15.5, 177.5, 1, "66% Cu 3d, 28% Cl 3p"], [15.6, 252.8, 1, "94% Cu 3d"], [15.8, 186.3, 1, "69% Cu 3d, 26% Cl 3p"], [24.9, 15.7, 2, "99% Cl 3s"], [25.1, 18.4, 2, "86% Cl 3s"], [83.0, 137.7, 4, "100% Cu 3p", "DFT's"], [84.6, 138.3, 2, "100% Cu 3p", "DFT's"], [127.5, 72.3, 2, "100% Cu 3s", "DFT's"]], "BEB_cross_section_Å²": {"12 eV": 0.0602, "15 eV": 1.21, "20 eV": 3.36, "30 eV": 6.24, "50 eV": 8.75, "70 eV": 9.4, "100 eV": 9.37, "200 eV": 7.92, "500 eV": 5.05, "1000 eV": 3.21}, "its_peak": {"eV": 81, "Å²": 9.46}, "BEB_rate_coefficient_for_Maxwellian_electrons_m³_per_s": {"kT = 2 eV": 1.5e-16, "kT = 3 eV": 1.5e-15, "kT = 5 eV": 1.1e-14, "kT = 10 eV": 6.2e-14}, "agreement": "Its first level, at 11.36 eV, is 2% above ωB97M-V's vertical ionisation energy without its spin–orbit shift. Its peak is 8% above that on Hartree–Fock's levels, and its rate at kT = 3 eV is 8% above theirs."}, "in_ωB97M-V": {"dipole_moment_D": 0.01, "mean_polarisability_Å³": 10.2}, "atoms_in_ωB97X-D3(BJ)_Å": "Cu 0.000 0.000 0.000; Cl -1.818 0.217 0.938; Cl 1.817 -0.228 -0.936", "run_times": ["ωB97X-D3(BJ) relaxations of a neutral species, with its vibrations, and its single points in four functionals and with spin–orbit coupling, and its ions at that structure, its Hartree–Fock orbitals and its dipole in small fields, in PySCF (3 atoms): 234 s on 4 vCPUs (Intel Xeon).", "ωB97X-D3(BJ) single points of a neutral and its cation, with the neutral's Hartree–Fock orbitals and G0W0 levels, in PySCF (3 atoms): 111 s on 4 vCPUs (Intel Xeon)."]}